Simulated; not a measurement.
{"formula": "AgFeO2", "space_group": "R-3m", "property": "refractive index and optical absorption", "method": {"name": "r²SCAN+U by independent particles, moved to HSE06's gap, without excitons, local fields, phonons or spin–orbit coupling", "program": "dft", "known_error": "We have no test on magnets, and in our tests on 54 other crystals with direct gaps over 1.2 eV, it missed the refractive index measured below the gap by 3% on average."}, "notes": ["In a magnet one shift for all transitions is crude, and those within an ion's own shell, which colour many such crystals, are missing. Its magnetic order, with its orbitals, has less symmetry than the given structure, and so adds to any difference between polarisations. Domains, or warmth, would average that part out.", "The onsets share the error of HSE06's gap. In our tests on 44 magnetic insulators of 3d metals, HSE06 missed the measured gap, mostly an edge of absorption, by 0.7 eV on average, and was usually too wide.", "The remaining notes are on the crystal's structure and ground state.", "In our tests on oxides, the gap in r²SCAN with a U missed measured ones by 0.5 eV on average, and was about as often too wide as too narrow.", "r²SCAN+U can choose the wrong magnetic order, or give one to a crystal that really has none."], "caution": "Some of these results are doubtful; see the notes after them.", "values": {"refractive_index_at_long_wavelengths": 2.46, "electronic_permittivity": 6.07, "refractive_index_at_589_nm": 2.66, "refractive_index_at_589_nm_by_polarisation": {"across c": 2.71, "along c": 2.56}, "birefringence_at_long_wavelengths": 0.107, "birefringence_at_589_nm": 0.154, "abbe_number": null, "onset_of_direct_absorption_at_1_per_μm_eV": 2.79, "onset_above_band_gap_eV": 0.4, "onset_of_direct_absorption_at_10_per_μm_eV": 2.98, "direct_absorption_at_589_nm_per_μm": 0, "efficiency_of_an_ideal_solar_cell_0.5_μm_thick_by_direct_absorption_percent": 6.2}, "structure": {"cell": {"a": 3.043, "c": 18.672}, "sites": [["Ag", "3a", 0, 0, 0], ["Fe", "3b", 0, 0, 0.5], ["O", "6c", 0, 0, 0.1118]], "relaxed_in": "r²SCAN+U (U = 2.5 eV on Fe)", "starting_structure": "a measured one from the Crystallography Open Database"}, "ground_state": {"method": "r²SCAN+U", "program": "dft", "energy_above_hull_meV_per_atom": 0, "magnetic_order": "antiferromagnetic"}, "notes_on_the_results": {"notes": ["Every transition is moved up by 0.90 eV, which makes the least direct gap 2.74 eV, as in HSE06. The band gap in HSE06 is 2.39 eV, and without phonons nothing is absorbed between the two.", "The transition across r²SCAN+U's least direct gap is forbidden or nearly so: its Kane energy 2|p|²/m is under 0.01 eV. The first transition at that point whose mean Kane energy is 1 eV or more lies 1.87 eV higher.", "The polarisations' onsets lie close together: their spread, from where one reaches 1 per μm to where all do, is 0.04 eV.", "Up to 10 eV, the mean ε₂, smoothed, has a peak of 10 at 5.2 eV.", "The mean index rises by 0.2117 from 656 to 486 nm, for an Abbe number of 7.8, which doesn't count, since the crystal absorbs at or near those wavelengths.", "Sunlight (AM1.5G) offers 7.7 mA/cm² above the band gap of 2.39 eV, of which a film 500 nm thick on a mirror, with no reflection at its front, absorbs 3.3 by direct transitions. With only the radiative loss of a perfect absorber with that gap, a film's efficiency would be 6.2%. With so indirect a gap a real film also absorbs with a phonon's help, as silicon does, and could be far more efficient.", "The order of its spins splits polarisations that the given structure makes alike, so the spread of the onsets is unsure, and the birefringence may owe something to that order.", "The remaining notes are on the crystal's structure and ground state.", "In its magnetic order, a distortion strains the crystal by up to 0.2%, which is averaged out in the structure that is given."]}, "run_times": {"this_property": ["HSE06 single point with band energies (16 atoms, 48 k-points, bands at 8 k-points, spin-polarised): 58 s on 16 vCPUs (AMD EPYC).", "r²SCAN+U single point with independent-particle optics, 2 runs (16 atoms, 256 k-points, spin-polarised): 30 s (1 k-point for the optics, 43 empty bands) and 16 min (65 empty bands) on 16 vCPUs (AMD EPYC).", "Together these used 4.7 vCPU-hours."]}}